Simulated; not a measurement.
{"formula": "Ti4InC2", "space_group": "R-3m", "property": "relaxed structure and formation energy", "method": {"name": "r²SCAN", "program": "dft", "known_error": "On alloys and other crystals with few anions or none in our tests, it missed measured formation enthalpies by 0.05 eV per atom and volumes by 1.5% on average. Its competing phases and elements may have used any of our builds. Put on one zero, their energies agreed within 0.13 meV per atom in nine of ten, but about one magnetic run in fifty ended in another state."}, "notes": ["A learned potential took the relaxation's first steps, and DFT finished it. No distortion of lower symmetry was looked for, except any that an order of spins or orbitals brings, so the crystal may be unstable against one.", "The hull is built from a list of measured and predicted phases of these elements, in the same method. Most of those were relaxed by a learned potential and then loosely by DFT, which in a few left the potential's cell as it was.", "In our tests the cohesive energies of 22 transition metals missed by 0.4 eV per atom on average, and a compound carries its elements' errors in proportion.", "The states at the Fermi level are averaged over about 0.1 eV.", "A label such as Ti1 counts that element's sites, in the structure's order.", "The formation energy is relative to ω-Ti (lower in r²SCAN than its usual form), tetragonal In and graphite.", "Our list of phases has no other structure of this formula, so none was compared."], "structure": {"cell": {"a": 3.099, "c": 35.941}, "sites": [["Ti", "6c", 0, 0, 0.1313], ["Ti", "6c", 0, 0, 0.2653], ["In", "3a", 0, 0, 0], ["C", "6c", 0, 0, 0.4319]], "relaxed_in": "r²SCAN", "before_relaxation": {"source": "a calculated one from the Alexandria database", "space_group": "R-3m", "cell": {"a": 3.111, "c": 36.118}, "sites": [["Ti", "6c", 0, 0, 0.1312], ["Ti", "6c", 0, 0, 0.2651], ["In", "3a", 0, 0, 0], ["C", "6c", 0, 0, 0.4322]]}}, "values": {"formation_energy_eV_per_atom": -0.737, "energy_above_hull_meV_per_atom": 43, "cohesive_energy_eV_per_atom": 5.93, "band_gap_eV": 0.0, "states_at_fermi_level_per_eV_per_atom": 0.49, "unenhanced_sommerfeld_coefficient_mJ_per_K2_per_mol_of_atoms": 1.17, "density_g_per_cm3": 5.5, "volume_Å3_per_atom": 14.23, "magnetic_order": "none", "dimensions_of_bonding": 3, "is_polar": false, "nearest_neighbours_Å": {"Ti–C": 2.1, "Ti–In": 3.03}, "neighbours": {"Ti1": "3 C at 2.14 Å and 12 Ti (3 at 2.89, 6 at 3.10 and 3 at 3.11 Å)", "Ti2": "3 C at 2.10 Å, 9 Ti (3 at 2.89 and 6 at 3.10 Å) and 3 In at 3.03 Å", "In": "6 Ti at 3.03 Å and 6 In at 3.10 Å [cuboctahedron]", "C": "6 Ti (3 at 2.10 and 3 at 2.14 Å) [CTi₆ octahedron, angles 86 to 95°]"}, "lowest_mixture_of_other_formulas": [{"formula": "Ti3C2", "space_group": "Fddd", "share_of_atoms": 0.357, "formation_energy_eV_per_atom": -0.903, "structure_is_from": "Alexandria"}, {"formula": "Ti3InC", "space_group": "Pm-3m", "share_of_atoms": 0.357, "formation_energy_eV_per_atom": -0.645, "structure_is_from": "the Materials Project"}, {"formula": "Ti2InC", "space_group": "P6_3/mmc", "share_of_atoms": 0.286, "formation_energy_eV_per_atom": -0.794, "structure_is_from": "the Materials Project"}], "energy_above_that_mixture_meV_per_atom": 43}, "notes_on_the_results": {"notes": ["Through its 3 C, each Ti shares edges with 3 Ti, and corners with 9 Ti (Ti–C–Ti 93 to 178°). That count leaves out In.", "No lower state came from starting with parallel or opposed spins."]}, "run_times": {"relaxation_and_ground_state": ["The learned potential PET-MAD, first guess at the structure, which DFT may not use (7 atoms): 16 s on 4 vCPUs (AMD EPYC).", "r²SCAN single point, 10 runs: from 6 s (7 atoms, 400 k-points, light settings) to 21 s (14 atoms, 196 k-points, spin-polarised, light settings) on 4 vCPUs, summing to 1.8 min.", "r²SCAN single point, 2 runs (14 atoms, 200 k-points, spin-polarised, light settings): 11 to 17 s each on 16 vCPUs (AMD EPYC).", "r²SCAN relaxation (7 atoms, 432 k-points, 5 steps): 13 s on 4 vCPUs (AMD EPYC).", "r²SCAN single point with band energies (7 atoms, 578 k-points, bands at 228 k-points): 21 s on 4 vCPUs (Intel Xeon).", "Together these used 18 vCPU-minutes."]}}